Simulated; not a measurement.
{"formula": "BaYAuSe2S", "space_group": "Cmcm", "property": "band gap under pressure", "method": {"name": "r²SCAN+rVV10, from cells of slightly less and more volume with the shape and atoms relaxed, at 0 K", "program": "dft", "known_error": "In our tests of r²SCAN on nine mostly stiff crystals without moments, the gap's dE/d ln V was on average 1.0 eV from the measured one and its dE/dP 7 meV per GPa, though a soft crystal's error per GPa can be many times that."}, "notes": ["The slopes leave out spin–orbit coupling, which can change them.", "The remaining notes are on the crystal's structure and ground state.", "The gap in r²SCAN+rVV10 is typically 20 to 30% too narrow, by our tests."], "caution": "Some of these results are doubtful; see the notes after them.", "structure": {"cell": {"a": 4.178, "b": 13.93, "c": 10.431}, "sites": [["Ba", "4c", 0, 0.2577, 0.25], ["Y", "4a", 0, 0, 0], ["Au", "4c", 0, 0.5316, 0.25], ["Se", "8f", 0, 0.3593, 0.5491], ["S", "4c", 0, 0.9264, 0.25]], "relaxed_in": "r²SCAN+rVV10", "starting_structure": "a calculated one from the Open Quantum Materials Database"}, "values": {"gap_slope_with_pressure_meV_per_GPa": -26.4, "gap_slope_with_log_volume_eV": 1.53, "least_direct_gap_slope_with_log_volume_eV": null, "hydrostatic_bulk_modulus_GPa": 57.8}, "ground_state": {"method": "r²SCAN+rVV10", "program": "dft", "energy_above_hull_meV_per_atom": 28, "band_gap_eV": 1.5, "band_gap_with_spin_orbit_eV": 1.47, "magnetic_order": "none"}, "notes_on_the_results": {"notes": ["With 2% less and more volume (steps of 0.02 in ln V), and the shape and atoms relaxed, the pressure changes by +1.21 and −1.10 GPa, which is a bulk modulus of 57.8 GPa. Each 1% of volume changes a by 0.30%, b by 0.41% and c by 0.29%.", "The r²SCAN+rVV10 gap changes by −31 meV when squeezed and by +30 meV when stretched, so dE/d ln V is 1.53 eV and dE/dP is −26.4 meV per GPa.", "The least direct gap changes by −11 meV when squeezed and by −22 meV when stretched. Those make no single slope. The squeezed side alone gives a dE/d ln V of 0.56 eV and the stretched side −1.08, and neither counts as a result.", "Its elastic constants didn't settle whether the structure is mechanically stable, and these results are for it with its symmetry kept."]}, "run_times": {"this_property": ["r²SCAN+rVV10 relaxation in a fixed cell, 6 runs (12 atoms, 144 k-points): from 11 s (1 step) to 23 s (5 steps) on 16 vCPUs (AMD EPYC), summing to 99 s.", "r²SCAN+rVV10 single point with band energies (12 atoms, 48 k-points, bands at 31 k-points): 16 s on 4 vCPUs (AMD EPYC).", "r²SCAN+rVV10 single point with band energies, 2 runs (12 atoms, 48 k-points, bands at 54 k-points): 8 to 9 s each on 16 vCPUs (AMD EPYC).", "Together these used 32 vCPU-minutes."]}}